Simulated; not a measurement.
{"formula": "La2MgSnO6", "space_group": "P2_1/c", "property": "lattice thermal conductivity", "of": {"temperature_K": 600}, "method": {"name": "the phonons' Boltzmann equation with three-phonon, four-phonon and isotope scattering, and wave-like tunnelling between branches, on forces from r²SCAN", "program": "The DFT code, phono3py 4.13 and FourPhonon 1.3, with our own scripts for the force constants", "known_error": "In our test of r²SCAN near 300 K on 7 crystals with such strongly damped phonons, it was typically a factor of 1.4 from the measured value, and mostly too low."}, "notes": ["The crystal is taken as perfectly ordered, and any mixing of its elements on one kind of site, as in a solid solution, would usually lower the conductivity, and greatly if their masses differ widely.", "The conductivity is a mean over directions, for the perfect lattice as it is at 0 K, whether or not that survives to this temperature.", "The force constants were fitted to the forces in 70 randomly displaced supercells, with Born charges found by perturbation theory with r²SCAN.", "The strongest bonds set the cubic forces' share, which says little of a loosely held atom.", "The carriers' medians are weighted by the heat that each mode carries, and that of the free path needn't be the product of the other two. These medians follow whichever modes still carry the heat, so more scattering can raise them.", "Branches are counted from the lowest at each wavevector.", "The phonons' mesh has 405 wavevectors, and a listed mode's share of the heat is that of all its equivalent wavevectors together. The modes nearest Γ also stand for the longer waves that the mesh misses, so their shares, and those of the lowest frequencies, depend on the mesh.", "Tunnelling between branches is in the conductivity, and is left out of the shares of the heat and of the medians.", "Wavevectors q are in the reciprocal axes of the conventional cell.", "The values leave out spin–orbit coupling.", "The remaining notes are on the crystal's structure and ground state.", "The gap in r²SCAN is typically 20 to 30% too narrow, by our tests."], "caution": "Some of these results are doubtful; see the notes after them.", "structure": {"cell": {"a": 5.64, "b": 5.732, "c": 9.804, "beta": 124.98}, "sites": [["La", "4e", 0.2389, 0.0412, 0.7496], ["Mg", "2a", 0, 0, 0], ["Sn", "2d", 0.5, 0, 0.5], ["O", "4e", 0.1613, 0.2066, 0.4519], ["O", "4e", 0.245, 0.7097, 0.4507], ["O", "4e", 0.3426, 0.0268, 0.2516]], "relaxed_in": "r²SCAN", "starting_structure": "a calculated one from the Materials Project"}, "values": {"conductivity_W_per_m_K": 2.5, "conductivity_by_axis_W_per_m_K": {"a": 2.6, "b": 2.3, "c": 2.6}, "principal_conductivities_W_per_m_K": [2.3, 2.6, 2.7], "isotopically_pure_conductivity_W_per_m_K": 2.5, "conductivity_in_100_nm_grains_W_per_m_K": 2.0, "conductivity_by_axis_within_one_100_nm_grain_W_per_m_K": {"a": 2.0, "b": 1.8, "c": 2.0}, "frequency_below_which_heat_is_carried_in_100_nm_grains_cm-1": {"50%": 60, "90%": 300}, "percent_of_heat_by_the_lowest_three_branches_in_100_nm_grains": 73, "lattice_thermal_diffusivity_mm2_per_s": 0.84, "isochoric_heat_capacity_MJ_per_m3_K": 3.0, "heat_carriers": {"median_free_path_nm": 31, "median_speed_km_per_s": 3.1, "median_lifetime_ps": 7.4, "percent_of_heat_capacity_that_carries_half_the_heat": 0.28}, "frequency_below_which_heat_is_carried_cm-1": {"50%": 50, "90%": 182}, "percent_of_heat_by_frequency_cm-1": {"0 to 50": 45, "50 to 100": 39, "100 to 150": 4, "150 to 200": 2, "200 to 250": 1, "250 to 300": 1, "300 to 350": 1, "350 to 400": 2, "over 400": 4}, "percent_of_heat_by_branch": {"1": 22, "2": 31, "3": 27, "4": 2, "5": 2, "6": 1, "7 to 60": 16}, "modes_that_carry_the_most_heat": [{"branch": 3, "at": "q = (1/9, 0, −1/5)", "equivalent_wavevectors": 2, "frequency_cm-1": 47, "speed_km_per_s": 6.0, "lifetime_ps": 16, "percent_of_heat": 4.4}, {"branch": 3, "at": "q = (1/9, 0, 0)", "equivalent_wavevectors": 2, "frequency_cm-1": 50, "speed_km_per_s": 6.0, "lifetime_ps": 15, "percent_of_heat": 4.3}, {"branch": 2, "at": "q = (0, 1/9, 0)", "equivalent_wavevectors": 2, "frequency_cm-1": 25, "speed_km_per_s": 3.7, "lifetime_ps": 36, "percent_of_heat": 3.3}, {"branch": 3, "at": "q = (0, 1/9, 0)", "equivalent_wavevectors": 2, "frequency_cm-1": 36, "speed_km_per_s": 5.2, "lifetime_ps": 18, "percent_of_heat": 3.2}, {"branch": 1, "at": "q = (0, 0, 1/5)", "equivalent_wavevectors": 2, "frequency_cm-1": 29, "speed_km_per_s": 3.4, "lifetime_ps": 32, "percent_of_heat": 3.0}, {"branch": 3, "at": "q = (0, 1/9, 1/5)", "equivalent_wavevectors": 4, "frequency_cm-1": 63, "speed_km_per_s": 5.4, "lifetime_ps": 7.5, "percent_of_heat": 2.8}, {"branch": 3, "at": "q = (1/9, 1/9, 0)", "equivalent_wavevectors": 4, "frequency_cm-1": 62, "speed_km_per_s": 5.5, "lifetime_ps": 7.1, "percent_of_heat": 2.7}, {"branch": 2, "at": "q = (1/9, 1/9, −1/5)", "equivalent_wavevectors": 4, "frequency_cm-1": 34, "speed_km_per_s": 3.4, "lifetime_ps": 19, "percent_of_heat": 2.7}], "heat_capacity_weighted_anharmonic_linewidth_percent_of_frequency": 5.6, "cubic_forces_at_classical_thermal_displacements_percent_of_harmonic": 21, "four_phonon_percent_of_heat_carrying_phonons_scattering": 9, "tunnelling_percent_of_conductivity": 23}, "ground_state": {"method": "r²SCAN", "program": "dft", "energy_above_hull_meV_per_atom": 0, "magnetic_order": "none"}, "notes_on_the_results": {"notes": ["The direction of the lowest principal value lies along b.", "The conductivity would be 8% higher without four-phonon scattering, and unchanged in the relaxation-time approximation.", "Our own correction for the longest sound waves, which phono3py's mesh samples poorly, gives 15% of the conductivity.", "The grains' walls are taken to scatter every phonon. The conductivity in grains includes 0.57 W/(m K) of tunnelling, which was calculated again with the walls' scattering added to the modes' widths. The values by axis within one grain include tunnelling.", "Tunnelling isn't calculated again for the mean values without four-phonon scattering and with one isotope of each element, but is held at 0.57 W/(m K).", "By the fitted force constants, the lowest optical mode at Γ is 87 cm⁻¹, with 84% of its kinetic energy on La; and the lowest mode of the waves that double the cell, at q = (0, 0, 1/2), is 68 cm⁻¹, moving the atoms mostly along a, with 64% of its kinetic energy on La, 20% on Sn and 14% on O. A mode can be low because its atoms are heavy, so these shares needn't show which atom is held most loosely.", "At 600 K its phonons are strongly damped. Heat then also shifts their frequencies, which is left out, and can change the value by a third or more.", "A separate calculation of its harmonic spectrum, by frozen waves, found no imaginary mode at its own wavevectors.", "The remaining notes are on the crystal's structure and ground state.", "Learned potentials relaxed some other structures of this formula and put them higher, and DFT didn't calculate them, so one may still be lower."]}, "run_times": {"this_property": ["Drawing of randomly displaced supercells: 3 s on 4 vCPUs (AMD EPYC).", "r²SCAN single point, 74 runs: from 8 s (60 atoms, 6 k-points) to 37 s (100 atoms, 9 k-points) on 16 vCPUs (AMD EPYC), summing to 20 min.", "r²SCAN DFPT permittivity and Born charges with their ground state (20 atoms, 36 k-points, further k-points of its own for the field's response): 18 s on 4 vCPUs (AMD EPYC 9R05).", "phono3py and FourPhonon, phonon Boltzmann transport with three-phonon scattering and randomly sampled four-phonon processes, after a fit of force constants to given forces (20 atoms, 405 three-phonon q-points): 5.5 min on 16 vCPUs (Intel Xeon).", "Together these used 6.8 vCPU-hours."]}}